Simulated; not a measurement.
{"step": "MoO2Cl2* + B* → MoO2Cl* + BCl*", "covered_by": "B*, 26 in the cell, or 23.2 a nm²", "face": "Mo(110)", "about": "Part of a network of reactions for the thermal atomic layer deposition of Mo on itself. The slab was cut from the crystal at rev-vdW-DF2's lattice (a = 3.149 Å), and is 6.7 Å thick, with its lowest 50% of atoms held. In rev-vdW-DF2's tests of this slab with Cl, CO and an adatom, a finer k-mesh than the energies' moved an energy of adsorption by up to 0.03 eV (1.5%), a wider cell (where the site was the same) by 0.02 eV (0.8%), and more held layers by 0.02 eV (0.9%), where the percentages are of those energies' mean size. ", "method": "Plane-wave PAW DFT in our DFT code. rev-vdW-DF2 made the structures and vibrations, from starts that learned potentials proposed, and r²SCAN+rVV10, optB88-vdW and RPBE are single points on those structures. optB88-vdW is close kin to rev-vdW-DF2, so their agreement shows little. RPBE has no dispersion, so it binds large fragments too weakly, to the slab and to each other. A star marks what is adsorbed. Energies are electronic, with no zero-point energy unless they say so. PET-MAD ran with D3 dispersion. The slab is Mo64, with its lowest 32 atoms held, in a cell of 1.12 nm² by 27.5 Å, with a dipole correction. Its k-mesh is 2×2 shifted for structures and 3×3 for energies, which are extrapolated from a Gaussian smearing of 0.2 eV. Each energy had a search for lower electronic states. rev-vdW-DF2's also tested for a magnet, and the other methods have spin only where it found one. In a bond or a structure the slab's atoms are marked (s) and the layer's (l), and z is from the slab's highest atom under the layer alone. Atoms count as bonded within 1.22 times the sum of their covalent radii plus 0.1 Å, and hollows of different stacking aren't told apart. Wavenumbers are with the slab held still, so by the reduced mass the stretch of a bond to one of its atoms is too low, by up to about half where that atom is much the lighter. The layer is held still too, so the stretch of a heavy atom's bond to one of its light atoms can be several times too low. The layer serves as the surface. Its atoms stay near their places in the lowest arrangement found in which all touch the slab, and none of the slab's moves by over about 1.8 Å. Each energy is taken against that layer alone. Whatever the equation names is added to the whole layer. Whether such a layer would form, or last at a process's temperature, isn't tested here. Each reactant and product is at its lowest found, in a cell of its own with the whole layer. But MoO2Cl2* was sought by landing the free molecule, so a lower form may lie behind a barrier. A path may pass through such a form, and the values still count from the given one.", "the_layer_alone_in_rev-vdW-DF2": {"copies_by_their_bonds": {"B to 3 Mo": 22, "B to 4 Mo": 4}, "contacts_of_bonding_length_between_copies": {"B–B": 40}}, "search": "The learned potential PET-MAD began 18 scans and 40 guesses with the bonds half made, and refined the lowest. Another search began from a low pose of MoO2Cl2* that DFT had relaxed. DFT tried only the lowest few paths, and a lower one may exist. Moves between sites are taken to be faster than the step.", "known_errors": ["Against 15 barriers of small molecules on Ru, Rh, Ir and NiAl, derived from measurements (three are those of functionals that match molecular beams, one of them RPBE), the mean absolute error was 0.41 eV (46% of the mean size) in rev-vdW-DF2, 0.50 (55%) in r²SCAN+rVV10, 0.35 (39%) in optB88-vdW and 0.16 (18%) in RPBE. On average rev-vdW-DF2 put the 7 from the gas 0.56 eV (77%) too low, the 5 splittings on the surface 0.29 eV (31%) too low and the 3 recombinations 0.28 eV (22%) too high. In rev-vdW-DF2, 29 differences between them of over 0.2 eV (0.87 on average) were 58% off, and 86% had the right sign. So rev-vdW-DF2 missed our pass mark (0.2 eV and 25%, with differences under 50% off and 85% right in sign). RPBE met it. Trends between faces are barely tested. No measured case had a halogen, a precursor or a large ligand, or was on Mo or a silicide.", "In all 26 whole reactions that were checked against tabulated enthalpies (of metal halides, carbonyls and RuO₄), all four methods put the way from the gaseous precursor to the film too far uphill, by a mean 1.6 to 1.9 eV a molecule (47% to 57% of the mean size). Their spread doesn't show this error, and how it's shared among the steps is unknown.", "That check is of clean faces. Among spectators only two values were checked, water's binding among O on Ru and CO's barrier to burning among O on Rh (with 0.44 of a layer, against the measured 0.5), and the mean absolute error was 0.18 eV (20% of the mean size) in rev-vdW-DF2, 0.33 (37%) in r²SCAN+rVV10, 0.18 (21%) in optB88-vdW and 0.27 (30%) in RPBE. These are too few for a pass.", "A lower arrangement may exist. A fragment that is no step's reactant has seldom had such a start.", "Of 161 random states and tops on covered faces, a search twice as long from another seed found one lower by over 0.1 eV for 29 (18%), by 1.12 eV at most, and only a higher one for 25. It found one for 1 of the 2 that had none.", "In 14 random cases with no spin in the narrower cells, VASP's r²SCAN+rVV10 gave the saddles' heights over their two ends within 0.008 eV of this program's on average (1.0% of their mean size), and 0.04 eV at worst."], "outcome": "The top is a saddle that was converged on DFT's forces, with a negative curvature along its mode. DFT relaxations from its two sides gave the structures before and after it. Those could stop at 0.05 eV/Å, so either may be a shelf and no true minimum.", "top_above_the_reactants_eV": {"covered": {"r²SCAN+rVV10": 1.19, "optB88-vdW": 1.14, "RPBE": 1.23}, "clean": {"rev-vdW-DF2": 0.93, "r²SCAN+rVV10": 0.99, "optB88-vdW": 0.93, "RPBE": 0.93}}, "rise_of_the_top_from_the_clean_face_eV": {"r²SCAN+rVV10": 2.93, "optB88-vdW": 2.47, "RPBE": 1.73, "signs": "agree"}, "rates": {"about": "By transition-state theory, at kT/h over the highest in free energy of the top and the two sides, with no tunnelling, diffusion or count of equivalent paths. Where two fragments meet, a constant is per site, and is to be multiplied by both coverages. The adsorbate's atoms vibrate harmonically on a rigid slab, with imaginary modes and those under 50 cm⁻¹ raised to that, which understates the entropy of what is loosely bound. They leave out the layer's own vibrations and the entropy of its arrangements. The products apart have no energy here, so no rise to them is counted.", "°C": [200, 300, 400], "forward": {"rev-vdW-DF2_zero_point_change_to_the_top_eV": -0.04, "rev-vdW-DF2_prefactor_over_the_top_at_300_°C_per_s": "2.7e+12", "log10_rate_constant_per_s": {"rev-vdW-DF2": [0.8, 2.9, 4.3], "r²SCAN+rVV10": [0.2, 2.3, 3.9], "optB88-vdW": [0.7, 2.7, 4.2], "RPBE": [-0.3, 2.0, 3.5], "range": [1.1, 0.9, 0.8], "range_without_RPBE": [0.6, 0.6, 0.4]}}}, "in_rev-vdW-DF2": {"apart": {"MoO2Cl2*": "Mo to 1 B; O to 1 B", "B*": "B to 6 B and 1 Mo", "BCl*": "B to 6 B and 1 Mo"}, "along_the_path": {"before": {"eV_against_the_top_on_the_structures_mesh": -0.14, "parting_Mo1–Cl2_Å": 2.36, "forming_Cl2–B6_Å": 3.31, "bonded": "Mo to 3 B; O to 1 B; B to 6 B and 1 Mo"}, "top": {"eV_against_the_top_on_the_structures_mesh": 0.0, "parting_Mo1–Cl2_Å": 2.59, "forming_Cl2–B6_Å": 2.47, "bonded": "Mo to 4 B; O to 1 B; B to 6 B and 1 Mo"}, "after": {"eV_against_the_top_on_the_structures_mesh": -1.09, "parting_Mo1–Cl2_Å": 4.45, "forming_Cl2–B6_Å": 1.75, "bonded": "Mo to 4 B; O to 1 B; B to 4 B"}}, "at_the_top": {"bonds_to_the_slab_Å": {"Mo1–B(l)": [2.29, 2.35, 2.52, 2.67], "O4–B(l)": [1.33], "B6–B(l)": [1.8, 1.83, 1.83, 1.84, 1.98, 2.0], "B6–Mo(s)": [2.43]}, "own_bonds_Å": {"Mo1–Cl2": 2.59, "Mo1–Cl3": 2.36, "Mo1–O4": 2.05, "Mo1–O5": 1.67}, "bader_charge_e": -0.7, "bader_charges_e": {"Mo1": 1.96, "Cl2": -0.48, "Cl3": -0.47, "O4": -1.33, "O5": -0.65, "B6": 0.26}, "work_function_eV": {"the_layer_alone": 5.95, "with_it": 6.32}, "wavenumbers_cm-1": "137i 56 77 98 119 150 170 182 214 254 278 324 395 434 494 499 837 981", "structure_Å": "Mo1 0.00 0.00 3.41; Cl2 -1.68 1.86 4.05; Cl3 -1.77 -1.28 4.29; O4 0.97 1.72 2.86; O5 1.11 -0.59 4.51; B6 -3.03 2.55 2.10; B(l) -0.26 -1.42 1.62; B(l) -1.68 -0.34 1.36; B(l) 1.35 -0.67 1.61; B(l) 1.59 1.15 1.83; Mo(s) -3.28 2.73 -0.31; B(l) -2.87 4.29 1.58; B(l) -4.46 3.54 1.65; B(l) -1.55 3.26 1.31; B(l) -4.63 1.79 1.60; B(l) -1.69 1.48 1.05; B(l) -3.26 0.71 1.41"}}, "notes": ["The equation's B* is a further atom on the whole layer, which is often bound more weakly than the layer's own, and its coverage isn't the layer's. Handing the same piece to the layer's own atoms is another step, the plain splitting."], "doubts": ["Some of these results are doubtful; see the notes after them."], "notes_on_the_results": {"doubts": ["On PET-MAD 51 of 64 starts of MoO2Cl2* on the clean face broke up, so it may split as it lands. Its state is only the lowest that stayed whole."]}, "run_times": ["a search for a fragment's layers with the learned potential PET-MAD (90 atoms): 1,291 s on 16 vCPUs (AMD EPYC).", "anneals by molecular dynamics, and relaxations with a learned potential, and not DFT (90 atoms): 108 s on one shared H100.", "relaxations with a learned potential, and not DFT (90 atoms): 1 s on one shared H100.", "rev-vdW-DF2 relaxation of a slab in our DFT code, 5 runs (90 atoms): 45 to 89 s each on 16 vCPUs (AMD EPYC, Intel Xeon).", "rev-vdW-DF2 single point on a slab in our DFT code, with a search for lower electronic states, 4 runs (90 to 96 atoms): 60 to 453 s each on 16 vCPUs (AMD EPYC, Intel Xeon).", "a search for a fragment's poses with the learned potential PET-MAD (95 atoms): 442 s on 16 vCPUs (Intel Xeon).", "a search for a step's saddles with the learned potential PET-MAD, 2 runs (96 atoms): 2,234 to 2,673 s each on 16 vCPUs (AMD EPYC, Intel Xeon).", "rev-vdW-DF2 search for a saddle and its ends in our DFT code, with the learned potential PET-MAD choosing the steps, 2 runs (96 atoms): 1,949 to 13,594 s each on 16 vCPUs (Intel Xeon).", "r²SCAN+rVV10 single point on a slab in our DFT code, with a search for lower electronic states, 2 runs (90 to 96 atoms): 166 to 189 s each on 16 vCPUs (AMD EPYC).", "optB88-vdW single point on a slab in our DFT code, with a search for lower electronic states, 2 runs (90 to 96 atoms): 83 to 93 s each on 16 vCPUs (Intel Xeon).", "RPBE single point on a slab in our DFT code, with a search for lower electronic states, 2 runs (90 to 96 atoms): 58 to 106 s each on 16 vCPUs (AMD EPYC, Intel Xeon).", "rev-vdW-DF2 force constants of an adsorbate by finite differences in our DFT code (96 atoms): 914 s on 16 vCPUs (AMD EPYC)."]}